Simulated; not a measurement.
{"material": "amorphous In₇₀Si₃₀ oxide", "family": "amorphous oxide semiconductors", "design": {"base": "In", "second": "Si", "second_percent": 30, "third": null, "third_percent": 0, "fourth": null, "fourth_percent": 0}, "nominal_atomic_percent": {"In": 26.42, "O": 62.26, "Si": 11.32}, "method": "One cell of this glass, which learned potentials quenched from the melt and DFT then relaxed. One cell's values scatter about the glass's. Springs kept the hot anions from pairing. So fast a quench leaves more disorder than a real glass has, and the composition may really crystallise or unmix. VASP then calculated the cells in r²SCAN+rVV10 at one k-point, without spin. A cell counts as relaxed if no force is over 0.15 eV/Å. A learned potential proposes how the ions follow a strain or a field, and directions in which it slides are pinned. That can leave one cell's modulus a fifth too high. The moduli are Voigt's averages, an upper bound. Neighbours are counted within 1.32 times the cation's usual distance to its three nearest anions, and their means are over the cations. The mean bond length averages each kind of bond's median. The formation energy is from the elements' crystals and molecules, whose runs had their own cutoff and k-meshes, with no correction. The electrons' responses are plain r²SCAN's. ε∞ is from our DFT code, by perturbation theory on a 3×3×3 mesh, with the cells as VASP had relaxed them. The ions' part of κ is VASP's, with Born charges from a finite field at one k-point. The spectrum is VASP's, of independent electrons on a 3×3×3 mesh, with the empty bands raised by HSE06's shift. Tauc's line is fitted where α is 30,000 to 200,000 per cm, and no gap is given where it ends well below the cells' lowest transitions. The index is at 633 nm, from our DFT code's ε∞, with that spectrum's dispersion.", "check_against_measurements": {"summary": "Against measurements on dense films and bulk glasses of oxides and oxynitrides, this method's mean error, and its root-mean-square error in a change, were: density 1% low and 5% (45 cases); Young's modulus 18% low and 21% (29 cases); index 1% high and 3% (34 cases); dielectric constant κ 3% low and 37% (76 cases); Tauc gap 13% low and 23% (31 cases, and 1 with no value). Over amorphous materials of all sorts, they were 1% high and 2% for 50 bond lengths, and 1% high and 13% for 53 coordination numbers. No formation energy or thermal conductivity was compared. Those cases had ε∞ from VASP's finite field at one k-point, so the index and κ with our DFT code's ε∞ haven't been compared with measurements.", "properties": {"density": {"bar": "met", "least_change_taken_as_resolved": "12%"}, "Young's modulus": {"bar": "missed, with an error in a change of 21% (23% among films), against a bar of 11% and 64% for predicting no change", "least_change_taken_as_resolved": "26%"}, "refractive index": {"bar": "missed, with an error in a change of 4.1% among films, against a bar of 3.5% and 19% for predicting no change", "least_change_taken_as_resolved": "7%"}, "dielectric constant κ": {"bar": "missed, with an error in a change of 37% (45% among films), against a bar of 15% and 90% for predicting no change", "least_change_taken_as_resolved": "57%"}, "mean bond length": {"bar": "missed, with an error in a change of 2.7% among films, against a bar of 2% and 22% for predicting no change", "least_change_taken_as_resolved": "4%"}, "mean coordination number": {"bar": "missed, with an error in a change of 13% (15% among films), against a bar of 10% and 69% for predicting no change", "least_change_taken_as_resolved": "17%"}}}, "atoms_in_the_cell": {"In": 26, "O": 61, "Si": 11}, "density_g_per_cm3": 5.537, "youngs_modulus_gpa": 97.865, "mean_coordination": 5.108, "mean_bond_length_angstrom": 2.026, "formation_energy_ev_per_atom": -2.166, "static_dielectric_constant": 11.889, "refractive_index": 1.941, "bulk_modulus_gpa": 84.35, "shear_modulus_gpa": 37.449, "electronic_dielectric_constant": 3.633, "hse06_gap_between_levels_at_gamma_ev": 2.851, "failures": [], "structure_from_the_learned_potential": {"cubic_cell_side_angstrom": 10.891, "positions_angstrom": {"In": [[6.189, 8.109, 10.827], [8.156, 5.896, 9.4], [9.529, 0.238, 5.982], [2.584, 7.899, 6.524], [4.529, 3.361, 4.285], [7.323, 10.659, 8.377], [9.498, 3.151, 8.871], [10.531, 2.549, 1.045], [5.973, 3.177, 9.147], [2.821, 0.598, 2.297], [0.483, 5.951, 10.72], [2.638, 3.154, 10.606], [9.925, 7.695, 4.77], [7.856, 5.114, 6.021], [10.699, 8.527, 7.89], [0.159, 5.009, 6.497], [9.087, 3.371, 3.723], [0.778, 5.484, 3.311], [1.198, 2.473, 4.425], [4.003, 6.272, 9.716], [5.183, 10.543, 5.399], [9.326, 8.719, 10.692], [8.095, 9.565, 3.003], [5.981, 4.675, 1.697], [6.907, 8.029, 6.877], [2.425, 9.311, 10.409]], "O": [[0.894, 7.889, 0.496], [8.184, 6.964, 0.552], [9.223, 4.862, 7.662], [1.127, 1.046, 8.874], [1.541, 0.323, 4.183], [4.18, 4.158, 6.118], [8.511, 7.068, 6.145], [6.372, 9.056, 1.835], [8.813, 9.429, 7.432], [2.545, 5.825, 2.418], [1.746, 9.845, 1.566], [5.803, 9.693, 7.22], [10.283, 5.919, 1.712], [9.478, 1.083, 8.082], [3.137, 9.895, 5.948], [4.324, 7.742, 2.585], [9.786, 1.391, 10.451], [3.888, 0.173, 0.261], [7.559, 9.634, 10.204], [1.851, 8.484, 8.522], [4.382, 10.383, 3.265], [10.71, 4.0, 10.413], [4.174, 8.24, 10.294], [0.506, 7.154, 6.36], [3.653, 6.499, 7.561], [1.492, 4.467, 5.03], [7.215, 0.528, 3.434], [7.927, 4.971, 2.391], [3.052, 2.724, 8.626], [4.751, 2.734, 0.029], [0.545, 10.154, 6.46], [8.538, 2.257, 2.012], [0.576, 3.299, 7.684], [7.375, 3.327, 4.95], [6.433, 0.925, 0.931], [9.992, 7.068, 9.422], [7.503, 0.78, 6.329], [6.092, 8.892, 4.415], [0.628, 7.869, 3.294], [5.835, 1.048, 9.307], [6.959, 3.133, 7.343], [9.739, 5.199, 4.732], [3.247, 6.923, 4.834], [2.075, 1.463, 6.414], [1.647, 1.857, 0.918], [5.326, 1.738, 5.502], [8.541, 7.434, 3.13], [5.599, 5.967, 0.218], [4.877, 5.276, 3.393], [10.107, 2.065, 5.096], [6.783, 7.283, 8.883], [9.952, 9.379, 1.681], [2.392, 5.197, 10.397], [0.113, 3.459, 2.812], [5.062, 4.854, 8.539], [10.67, 9.912, 9.611], [9.372, 9.662, 4.57], [3.016, 2.42, 3.339], [7.788, 3.922, 9.939], [5.981, 2.819, 2.654], [6.018, 6.074, 6.344]], "Si": [[1.823, 10.829, 5.728], [6.808, 2.204, 6.034], [7.041, 1.614, 2.267], [4.696, 5.354, 7.001], [0.582, 8.726, 1.907], [1.761, 2.19, 7.868], [5.228, 9.003, 3.01], [10.517, 0.581, 9.271], [3.685, 6.454, 3.375], [5.173, 1.091, 10.828], [8.722, 6.32, 1.981]]}}, "structure_relaxed_by_dft": {"cubic_cell_side_angstrom": 10.859, "positions_angstrom": {"In": [[6.146, 8.092, 10.803], [8.114, 5.889, 9.374], [9.512, 0.242, 5.966], [2.548, 7.871, 6.444], [4.545, 3.36, 4.259], [7.292, 10.625, 8.368], [9.443, 3.129, 8.876], [10.513, 2.537, 1.058], [5.9, 3.184, 9.085], [2.824, 0.593, 2.282], [0.479, 5.931, 10.703], [2.67, 3.163, 10.591], [9.87, 7.642, 4.778], [7.838, 5.095, 6.036], [10.651, 8.482, 7.863], [0.181, 4.971, 6.504], [9.062, 3.395, 3.707], [0.793, 5.497, 3.321], [1.207, 2.469, 4.401], [3.966, 6.311, 9.642], [5.157, 10.518, 5.386], [9.29, 8.698, 10.659], [8.079, 9.52, 2.999], [5.954, 4.594, 1.597], [6.845, 8.011, 6.834], [2.363, 9.293, 10.343]], "O": [[0.896, 7.861, 0.5], [8.135, 6.947, 0.553], [9.215, 4.828, 7.659], [1.19, 1.028, 8.876], [1.518, 0.319, 4.169], [4.157, 4.139, 6.09], [8.495, 7.048, 6.208], [6.361, 9.011, 1.85], [8.788, 9.422, 7.427], [2.521, 5.776, 2.317], [1.725, 9.833, 1.552], [5.762, 9.684, 7.216], [10.248, 5.922, 1.726], [9.517, 1.102, 8.044], [3.133, 9.856, 5.916], [4.279, 7.728, 2.541], [9.778, 1.378, 10.426], [3.879, 0.22, 0.281], [7.527, 9.622, 10.195], [1.838, 8.437, 8.469], [4.372, 10.346, 3.273], [10.608, 4.012, 10.418], [4.141, 8.273, 10.243], [0.499, 7.112, 6.335], [3.641, 6.515, 7.489], [1.495, 4.45, 5.02], [7.183, 0.496, 3.473], [7.889, 4.923, 2.354], [3.153, 2.665, 8.626], [4.785, 2.772, 0.08], [0.547, 10.117, 6.451], [8.545, 2.198, 2.039], [0.656, 3.308, 7.726], [7.35, 3.326, 4.929], [6.445, 0.899, 0.949], [9.954, 7.047, 9.397], [7.493, 0.783, 6.339], [6.048, 8.822, 4.437], [0.623, 7.837, 3.302], [5.837, 1.067, 9.301], [6.957, 3.145, 7.321], [9.712, 5.213, 4.731], [3.174, 6.853, 4.749], [2.09, 1.452, 6.406], [1.651, 1.878, 0.921], [5.311, 1.739, 5.497], [8.481, 7.388, 3.147], [5.523, 5.975, 0.212], [4.863, 5.248, 3.308], [10.079, 2.084, 5.092], [6.737, 7.278, 8.846], [9.912, 9.338, 1.685], [2.358, 5.179, 10.249], [0.122, 3.473, 2.81], [5.051, 4.887, 8.49], [10.674, 9.877, 9.597], [9.353, 9.622, 4.565], [3.03, 2.393, 3.34], [7.711, 3.919, 9.924], [5.982, 2.788, 2.658], [5.99, 6.066, 6.269]], "Si": [[1.819, 10.798, 5.714], [6.795, 2.201, 6.018], [7.04, 1.579, 2.294], [4.673, 5.357, 6.947], [0.582, 8.699, 1.913], [1.828, 2.181, 7.87], [5.205, 8.955, 3.015], [10.531, 0.581, 9.245], [3.661, 6.408, 3.288], [5.185, 1.11, 10.826], [8.676, 6.289, 1.978]]}}, "run_times": ["melt and quench on the learned potential PET-MAD-S 1.6, 6 runs (98 to 101 atoms): 1,831 to 4,957 s each on 16 vCPUs (AMD EPYC, Intel Xeon).", "r²SCAN response to a field in our DFT code, 4 runs (98 atoms): 26 to 28 s each on one H100."]}